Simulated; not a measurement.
{"formula": "MgCuAg2", "space_group": "I-4m2", "property": "relaxed structure and formation energy", "method": {"name": "r²SCAN", "program": "dft", "known_error": "On alloys and other crystals with few anions or none in our tests, it missed measured formation enthalpies by 0.05 eV per atom and volumes by 1.5% on average. Its competing phases and elements may have used any of our builds. Put on one zero, their energies agreed within 0.13 meV per atom in nine of ten, but about one magnetic run in fifty ended in another state."}, "notes": ["A learned potential took the relaxation's first steps, and DFT finished it. No distortion of lower symmetry was looked for, except any that an order of spins or orbitals brings, so the crystal may be unstable against one.", "The hull is built from a list of measured and predicted phases of these elements, in the same method. Most of those were relaxed by a learned potential and then loosely by DFT, which in a few left the potential's cell as it was.", "In our tests the cohesive energies of 22 transition metals missed by 0.4 eV per atom on average, and a compound carries its elements' errors in proportion.", "The states at the Fermi level are averaged over about 0.1 eV.", "A label such as Ag1 counts that element's sites, in the structure's order.", "The formation energy is relative to hcp Mg, fcc Cu and fcc Ag.", "Our list of phases has no other structure of this formula, so none was compared."], "values": {"formation_energy_eV_per_atom": -0.05, "energy_above_hull_meV_per_atom": 68, "cohesive_energy_eV_per_atom": 2.89, "band_gap_eV": 0.0, "states_at_fermi_level_per_eV_per_atom": 0.28, "unenhanced_sommerfeld_coefficient_mJ_per_K2_per_mol_of_atoms": 0.66, "density_g_per_cm3": 7.89, "volume_Å3_per_atom": 15.97, "magnetic_order": "none", "dimensions_of_bonding": 3, "is_polar": false, "nearest_neighbours_Å": {"Cu–Ag": 2.8, "Mg–Ag": 2.8}, "neighbours": {"Mg": "8 Ag (4 at 2.80 and 4 at 2.84 Å) and 4 Cu at 2.84 Å [cuboctahedron]", "Cu": "8 Ag (4 at 2.80 and 4 at 2.84 Å) and 4 Mg at 2.84 Å [cuboctahedron]", "Ag1": "4 Mg at 2.80 Å, 4 Cu at 2.84 Å and 4 Ag at 2.84 Å [cuboctahedron]", "Ag2": "4 Cu at 2.80 Å, 4 Mg at 2.84 Å and 4 Ag at 2.84 Å [cuboctahedron]"}, "shortest_distances_of_other_pairs_Å": {"Mg–Mg": 3.96, "Cu–Cu": 3.96}, "lowest_mixture_of_other_formulas": [{"formula": "MgAg3", "space_group": "Cmcm", "share_of_atoms": 0.667, "formation_energy_eV_per_atom": -0.13, "structure_is_by_analogy": true}, {"formula": "MgCu2", "space_group": "Fd-3m", "share_of_atoms": 0.25, "formation_energy_eV_per_atom": -0.126, "structure_is_from": "the Materials Project"}, {"formula": "Cu", "share_of_atoms": 0.083}], "energy_above_that_mixture_meV_per_atom": 68}, "structure": {"cell": {"a": 3.962, "c": 8.14}, "sites": [["Mg", "2a", 0, 0, 0], ["Cu", "2c", 0, 0.5, 0.25], ["Ag", "2b", 0, 0, 0.5], ["Ag", "2d", 0, 0.5, 0.75]], "relaxed_in": "r²SCAN", "before_relaxation": {"source": "a calculated one from the Alexandria database", "space_group": "I-4m2", "cell": {"a": 4.028, "c": 8.187}, "sites": [["Mg", "2a", 0, 0, 0], ["Cu", "2c", 0, 0.5, 0.25], ["Ag", "2b", 0, 0, 0.5], ["Ag", "2d", 0, 0.5, 0.75]]}}, "notes_on_the_results": {"notes": ["No lower state came from starting with parallel spins."]}, "run_times": {"relaxation_and_ground_state": ["The learned potential PET-MAD, first guess at the structure, which DFT may not use (4 atoms): 11 s on 4 vCPUs (Intel Xeon).", "r²SCAN single point, 4 runs (4 atoms): from 6 s (600 k-points, light settings) to 19 s (600 k-points, spin-polarised, light settings) on 4 vCPUs (Intel Xeon), summing to 42 s.", "r²SCAN relaxation (4 atoms, 600 k-points, 4 steps): 14 s on 4 vCPUs (Intel Xeon).", "r²SCAN relaxation (4 atoms, 3,200 k-points, 6 steps): 17 s on 16 vCPUs (Intel Xeon).", "r²SCAN single point with band energies (4 atoms, 800 k-points, bands at 278 k-points): 39 s on 4 vCPUs (Intel Xeon).", "Together these used 12 vCPU-minutes."]}}